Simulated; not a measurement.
{"formula": "ScMg2Pd3", "space_group": "Cmmm", "property": "electric field gradients and quadrupole couplings", "method": {"name": "r²SCAN", "program": "our DFT code", "known_error": "In our tests on 74 crystals, 83 quadrupole couplings of various elements lay typically 10% from the measured ones, and within 25% four times in five, though small ones can be far off."}, "notes": ["The gradients are for atoms at rest. Vzz is the tensor's principal value of largest size. A coupling is the size of eQVzz/h, for the isotope's tabulated quadrupole moment Q (Stone, IAEA, INDC(NDS)-0833, 2021). A site's number counts its element's sites in the structure's order."], "caution": "Some of these results are doubtful; see the notes after them.", "structure": {"cell": {"a": 4.595, "b": 13.771, "c": 6.25}, "sites": [["Sc", "4i", 0, 0.3373, 0], ["Mg", "2a", 0, 0, 0], ["Mg", "2d", 0, 0, 0.5], ["Mg", "4j", 0, 0.331, 0.5], ["Pd", "4l", 0, 0.5, 0.2589], ["Pd", "8n", 0, 0.1673, 0.2502]], "relaxed_in": "r²SCAN", "starting_structure": "a calculated one from the Alexandria database"}, "values": {"sites": {"Sc": {"Vzz_1e21_V_per_m2": 1.07, "asymmetry": 0.26, "Vzz_axis": "along c", "isotope": "45Sc", "quadrupole_coupling_size_MHz": 5.69, "highest_NQR_line_MHz": 1.21}, "Mg1": {"Vzz_1e21_V_per_m2": 0.24, "asymmetry": 0.98, "isotope": "25Mg", "quadrupole_coupling_size_MHz": 1.15, "highest_NQR_line_MHz": 0.306}, "Mg2": {"Vzz_1e21_V_per_m2": -0.33, "asymmetry": 0.14, "isotope": "25Mg", "quadrupole_coupling_size_MHz": 1.6, "highest_NQR_line_MHz": 0.477}, "Mg3": {"Vzz_1e21_V_per_m2": 0.27, "asymmetry": 0.97, "isotope": "25Mg", "quadrupole_coupling_size_MHz": 1.3, "highest_NQR_line_MHz": 0.345}, "Pd1": {"Vzz_1e21_V_per_m2": 4.31, "asymmetry": 0.51, "isotope": "105Pd", "quadrupole_coupling_size_MHz": 68.9, "highest_NQR_line_MHz": 19.7}, "Pd2": {"Vzz_1e21_V_per_m2": 2.88, "asymmetry": 0.8, "isotope": "105Pd", "quadrupole_coupling_size_MHz": 45.9, "highest_NQR_line_MHz": 12.5}}}, "ground_state": {"method": "r²SCAN", "program": "our DFT code", "energy_above_hull_meV_per_atom": 0, "magnetic_order": "none"}, "notes_on_the_results": {"notes": ["At Sc, a coarser mesh of k-points changes the gradient by 7%.", "The gradient at Pd1 and Pd2 is what is left of large parts that cancel. In our repeats of gradients over 0.3 × 10²¹ V/m² that passed our other checks, our DFT code's and VASP's sizes differed by over a quarter at 3 of 36 sites of Pd and 12 of 55 of Pt.", "At Mg1, Mg2, Mg3, Pd1 and Pd2, a coarser mesh of k-points may change the gradient by up to a quarter, or by 0.04 × 10²¹ V/m² where it is small.", "Where the asymmetry is near 1, Vzz's sign and axis say little."]}, "run_times": {"this_property": ["Our DFT code, r²SCAN single point with electric field gradients (12 atoms, 960 k-points): 16 s on 16 vCPUs (AMD EPYC).", "Our DFT code, r²SCAN single point with electric field gradients (12 atoms, 432 k-points): 32 s on 4 vCPUs (AMD EPYC).", "Together these used 6.4 vCPU-minutes."]}}